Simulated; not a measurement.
{"formula": "ZnAl2SiO6", "space_group": "C2/c", "property": "Bader charges", "method": {"name": "r²SCAN, with Bader's analysis of the density", "program": "our DFT code", "known_error": "In our tests on over 100 crystals, our DFT code's and VASP's mean charges of an element differed by 0.01 e in the median, and by about 0.3 e at most, in perchlorates, where our DFT code's match a calculation with all the electrons."}, "notes": ["Sites are numbered by element in the order of the structure's list, and are given only where an element's atoms differ by 0.05 e or more.", "A Bader charge is not an oxidation state: in a salt it's usually smaller, and in an alloy it also counts how the atoms share the space.", "Our own script averages the atoms' charges, and gives any maximum of the density on a bond between two like atoms of a non-metal or metalloid to those atoms.", "The remaining notes are on the crystal's structure and ground state.", "The gap in r²SCAN is typically 20 to 30% too narrow, by our tests."], "values": {"mean_charges_e": {"Zn": 1.35, "Al": 2.58, "Si": 3.35, "O": -1.64}, "charges_of_unlike_sites_e": {"O1": -1.62, "O2": -1.69, "O3": -1.62}, "mean_basin_volumes_Å3": {"Zn": 12.3, "Al": 3.6, "Si": 2.8, "O": 19.2}}, "structure": {"cell": {"a": 10.868, "b": 11.058, "c": 5.59, "beta": 120.1}, "sites": [["Zn", "4e", 0, 0.1268, 0.25], ["Al", "8f", 0.2206, 0.0802, 0.1614], ["Si", "4e", 0, 0.7224, 0.25], ["O", "8f", 0.0774, 0.189, 0.0237], ["O", "8f", 0.1176, 0.3537, 0.7257], ["O", "8f", 0.1794, 0.0314, 0.4126]], "relaxed_in": "r²SCAN", "starting_structure": "a calculated one from the Alexandria database"}, "ground_state": {"method": "r²SCAN", "program": "our DFT code", "energy_above_hull_meV_per_atom": 102, "magnetic_order": "none"}, "notes_on_the_results": {"notes": ["The basins leave out 5% of the cell, where the density is under 0.001 electrons per bohr³."]}, "run_times": {"this_property": ["Our DFT code, r²SCAN single point with Bader charges (20 atoms, 144 k-points): 12 s on 16 vCPUs (AMD EPYC)."]}}